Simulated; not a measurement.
{"formula": "NaLaI4", "space_group": "P2/m", "property": "spin–orbit splittings at the band edges", "method": {"name": "r²SCAN with spin–orbit coupling", "program": "dft", "known_error": "In our tests on 11 semiconductors with no atom heavier than tellurium, r²SCAN's split-off energies were typically 5% under the measured ones (in Carrier and Wei, arXiv:cond-mat/0403409), while its gaps are usually too narrow, and its spin splittings have had only one test against measurement (Sakano et al., arXiv:1205.3005)."}, "notes": ["The bands, and so the gap, were made self-consistent with spin–orbit coupling, with no atom moved.", "The crystal has an inversion, which with time reversal keeps every level twofold, so no band's spins are split.", "The remaining notes are on the crystal's structure and ground state.", "The gap of a halide in r²SCAN+rVV10 is typically 25 to 35% too narrow, by our tests.", "With spin–orbit coupling a gap in r²SCAN+rVV10 is usually too narrow, so it needn't be nearer the real one than the gap without."], "caution": "Some of these results are doubtful; see the notes after them.", "values": {"r²SCAN_gap_without_the_coupling_eV": 2.9, "r²SCAN_gap_with_the_coupling_eV": 2.64, "valence_top_at": "Γ", "conduction_bottom_at": "Γ", "valence_spin_splitting_meV": 0, "valence_spin_splitting_coefficient_α_eV_Å": 0, "conduction_spin_splitting_meV": 0, "conduction_spin_splitting_coefficient_α_eV_Å": 0}, "structure": {"cell": {"a": 6.967, "b": 4.631, "c": 7.802, "beta": 91.31}, "sites": [["Na", "1a", 0, 0, 0], ["La", "1f", 0, 0.5, 0.5], ["I", "2m", 0.2633, 0, 0.6658], ["I", "2n", 0.2514, 0.5, 0.1735]], "relaxed_in": "r²SCAN+rVV10", "starting_structure": "a calculated one from the Alexandria database"}, "ground_state": {"method": "r²SCAN+rVV10", "program": "dft", "energy_above_hull_meV_per_atom": 57, "magnetic_order": "none"}, "notes_on_the_results": {"notes": ["Without the coupling, the valence edge at Γ has three levels within 219 meV. With it, the second pair of levels there lies 160 meV lower than the first, and the third 450 meV lower. The closest fit to one threefold level has a split-off energy of 333 meV. That doesn't count as a value, since without the coupling another level lies only 143 meV beyond them, and may be among those pairs.", "Without the coupling, the conduction edge isn't a threefold level that lies clear of the other bands, so it gets no split-off energy."]}, "run_times": {"this_property": ["r²SCAN single point, 2 runs (6 atoms): 11 s (48 k-points) and 11 s (144 k-points) on 4 vCPUs (Intel Xeon).", "r²SCAN single point with band energies, 2 runs (6 atoms, 48 k-points): 10 s (bands at 5 k-points) and 31 s (bands at 94 k-points) on 4 vCPUs (Intel Xeon).", "r²SCAN+SOC single point with band energies (6 atoms, 48 k-points, with a search for the band edges over many further k-points): 10 s on 16 vCPUs (Intel Xeon).", "Together these used 6.9 vCPU-minutes."]}}